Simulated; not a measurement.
{"molecule": "Ta(GeH3)Cl4", "what": "How tetrachloro(germyl)tantalum ionises, takes up an electron and breaks into ions, in the gas", "formula": "H3Cl4GeTa", "ligands": {"GeH3": "germyl"}, "about": "Each species is calculated as one molecule in vacuum, in its lowest form found. Molecules are chosen to fill series, and some have never been made.", "series": ["The ions of TaCl4X, in the gas", "Ions by the loss of X from TaCl4X, in the gas", "Ions by the loss of Cl from TaCl4X, in the gas"], "method": {"program": "PySCF 2.15.1, with density fitting. Our own code converges most of its orbitals, by direct minimisation, moves the atoms, and does some of its sums in a faster order.", "structures": "Relaxed in ωB97X-D3(BJ) and def2-TZVP (def2-SVP on C and H past 12 atoms), with core potentials beyond Kr, and with diffuse s and p functions for an anion. Differences of its forces gave the harmonic vibrations. Hirshfeld's charges and spins rest on spherical, spin-restricted Hartree–Fock atoms in their ground configurations, with fractional fillings.", "search": "A neutral's shapes, conformers and spins were searched with the learned potential OrbMol-v2, and then with DFT. Each ion was relaxed in its likely spins, first in def2-SVP, from the neutral's structure, from forms that the potential proposed and, with up to 8 atoms, from stretched and bent ones. It's the lowest form that any start reached, even if its bonds changed. Other isomers weren't searched for, and may lie lower.", "energies": "Differences of single points on those structures, with all electrons and scalar relativity (X2C), in x2c-TZVPPall with diffuse s, p and d functions (on H, x2c-TZVPall with a diffuse s). Each electronic state is the lowest found in ωB97X-D3(BJ), and the other methods start from it. Open shells are unrestricted, and so is a singlet where that was found to lower it. The main method is ωB97M-V, whose VV10 term is added after convergence, and B2GP-PLYP is a double hybrid. Each species has the spin that is lowest in ωB97M-V, unless all three other functionals put another lower. PBE0, and r²SCAN more so, tend to spread a hole or an extra electron too widely, which makes such ions too stable. An anion counts only if it holds its electron, in ωB97M-V and at its own structure, since the energy of one that doesn't depends on the basis.", "shared_terms": "Every method's value includes the same spin–orbit shift, from two-component X2C with Boettger's screening, in a split-valence basis, with 30% exact and 70% non-collinear Slater exchange, whose spin part is scaled where a transition metal's spin would otherwise change. In tests that scaling itself lowered a state by up to 0.14 eV (2% of an ionisation energy), and which states had it isn't recorded. The shift can also miss much of a degenerate level's lowering, which matters most in small radicals of heavy metals. Adiabatic values and thresholds are for 0 K, with the same unscaled zero-point energies. Vertical ones have none. An affinity is positive where the anion lies below the neutral.", "neutrals_whose_search_was_refined_in_PBE0-D3(BJ)_in_dft": ["Ta(GeH3)Cl4", "TaCl4", "GeH3"]}, "checks_against_measurements": ["On 24 measured vertical ionisation energies of transition metals' compounds (d⁰ and d¹⁰ halides and oxides, metallocenes and two carbonyls), ωB97M-V is off by a mean of 0.22 eV (2.3%), which passes the limit of 5% that was set beforehand, as do its trends. It had no case like this one, so this counts as unchecked.", "On 23 measured adiabatic ionisation energies of transition metals' compounds (small oxides, carbonyls, Cp compounds and three monofluorides), ωB97M-V is off by a mean of 0.22 eV (2.9%), which passes the limit of 5% that was set beforehand, as do its trends. It had no case like this one, so this counts as unchecked.", "On 36 measured adiabatic electron affinities of transition metals' compounds (mostly oxides and carbonyls, with only two halides), ωB97M-V is off by a mean of 0.20 eV (9.8%), which passes the limit of 12% that was set beforehand, as do its trends. It had no case like this one, so this counts as unchecked.", "On 14 measured vertical detachment energies (two thirds of them of metal halides' closed-shell anions), ωB97M-V is off by a mean of 0.13 eV (2.7%), but that is too few to judge. It gave no value for 1 more. Its mean signed error is -2.0%, and its largest is 0.22 eV. Its differences between related molecules are 17% off, and 5 of the 5 that are clearly not zero have the right sign. The other methods' mean errors are PBE0-D3(BJ) 11.1% on 14, r²SCAN-D4 15.0% on 14, B2GP-PLYP-D3(BJ) 5.4% on 14, CCSD(T) 1.2% on 14.", "On 16 measured thresholds of dissociative ionisation (of halomethanes, three hydrides and three carbonyls), ωB97M-V is off by a mean of 0.25 eV (2.1%), which passes the limit of 3% that was set beforehand, as do its trends. It had no case like this one, so this counts as unchecked.", "Vertical affinities and the other thresholds have no check of their own."], "check_of_the_search": "120 of these molecules, of up to 25 atoms, were drawn at random and calculated again from other starts, with twice the search. Of 63 main-group ones, 59 kept their ionisation energies and adiabatic affinity within 0.05 eV (about 0.5% of an ionisation energy), and in 1 a value changed by over 0.2 eV or only one search found the ion. Of 57 with a transition metal, 54 kept their ionisation energies and adiabatic affinity within 0.05 eV (about 0.5% of an ionisation energy), and in none a value changed by over 0.2 eV or only one search found the ion.", "check_in_a_second_code": "Psi4 1.11 repeated ωB97M-V's single points for 56 small molecules drawn at random, from its own first guess and with no search for the electronic state. Of 99 adiabatic ionisation energies and affinities, 88 agree within 0.02 eV (about 0.2% of an ionisation energy, or 1% of an affinity), and 9 differ by over 0.1 eV. In 8 of those Psi4's total energies are the higher, as they would be if it stopped in a higher state. The median difference is 0.3 meV. ", "doubts": ["Some of these results are doubtful; see the notes after them."], "ionisation": {"vertical_ionisation_energy": {"eV": {"ωB97M-V": 9.55, "PBE0-D3(BJ)": 9.38, "r²SCAN-D4": 9.26, "B2GP-PLYP-D3(BJ)": 9.47}, "agreement": "They agree on its sign, and span 0.29 eV (3% of ωB97M-V's).", "of_which_eV": {"spin–orbit": 0.0}}, "adiabatic_ionisation_energy": {"the_ion_is": "rearranged", "eV": {"ωB97M-V": 7.98, "PBE0-D3(BJ)": 8.09, "r²SCAN-D4": 8.18, "B2GP-PLYP-D3(BJ)": 8.24}, "agreement": "They agree on its sign, and span 0.26 eV (3% of ωB97M-V's).", "of_which_eV": {"zero-point": 0.03, "spin–orbit": -0.03}}, "the_ion's_relaxation_from_the_neutral's_structure_in_ωB97M-V_eV": -1.58, "the_orbital_that_is_emptied_in_ωB97M-V": {"percent_on": {"Ge 4p": 33, "Ta 5d": 26, "Cl 3p": 22, "H 1s": 8, "beyond the free atoms' filled and partly filled shells": 5}, "rms_radius_Å": 2.0, "without_that_electron_it_is_a": "doublet"}, "notes": ["Ta(GeH3)Cl4⁺ has 1 new Ge–Cl contact at a bonding distance (2.33 Å).", "A spectrum is unlikely to show the adiabatic value, since that form is so unlike the neutral, and a barrier may lie between them.", "In the search's def2-SVP, the lowest form with the neutral's bonds is a doublet 0.5 eV higher, which may not be a minimum."]}, "attachment": {"vertical_electron_affinity": {"eV": {"ωB97M-V": 2.14, "PBE0-D3(BJ)": 1.99, "r²SCAN-D4": 1.86, "B2GP-PLYP-D3(BJ)": 1.91}, "agreement": "They agree on its sign, and span 0.28 eV (13% of ωB97M-V's).", "of_which_eV": {"spin–orbit": 0.12}}, "adiabatic_electron_affinity": {"eV": {"ωB97M-V": 2.55, "PBE0-D3(BJ)": 2.36, "r²SCAN-D4": 2.26, "B2GP-PLYP-D3(BJ)": 2.31}, "agreement": "They agree on its sign, and span 0.29 eV (11% of ωB97M-V's).", "of_which_eV": {"zero-point": 0.04, "spin–orbit": 0.04}}, "anion's_vertical_detachment_energy": {"eV": {"ωB97M-V": 2.94, "PBE0-D3(BJ)": 2.75, "r²SCAN-D4": 2.6, "B2GP-PLYP-D3(BJ)": 2.68}, "agreement": "They agree on its sign, and span 0.34 eV (12% of ωB97M-V's).", "of_which_eV": {"spin–orbit": 0.06}}, "the_ion's_relaxation_from_the_neutral's_structure_in_ωB97M-V_eV": -0.44, "the_extra_electron's_orbital_in_the_relaxed_anion_in_ωB97M-V": {"percent_on": {"Ta 5d": 73, "Cl 3p": 20, "beyond the free atoms' filled and partly filled shells": 6}, "rms_radius_Å": 1.7, "without_that_electron_it_is_a": "singlet"}}, "breaking": {"a_threshold_is": "The least energy that an electron has to bring, for two parts at rest in their lowest forms. An ion can appear later than that, since no barrier or rate of breaking is calculated, and attachment happens only at the molecule's resonances, which aren't calculated either. A negative threshold means that the step gives out energy. To break a bond into neutrals or an ion pair, an electron usually has to excite the molecule first, which can take several eV more than the energy given. Only the breaks that are listed were calculated, and another, such as one within a ligand or the loss of H2 or HX, may need less.", "breaks": [{"parts": [{"species": "TaCl4", "name": "tantalum tetrachloride", "spins": {"TaCl4": "doublet", "TaCl4⁺": "singlet", "TaCl4⁻": "triplet"}, "in_ωB97M-V_eV": {"adiabatic ionisation energy": 7.26, "adiabatic electron affinity": 1.92}}, {"species": "GeH3", "name": "germyl radical", "spins": {"GeH3": "doublet", "GeH3⁺": "singlet", "GeH3⁻": "singlet"}, "in_ωB97M-V_eV": {"adiabatic ionisation energy": 7.9, "adiabatic electron affinity": 1.63}}], "thresholds": [{"bond dissociation energy at 0 K": "Ta(GeH3)Cl4 → TaCl4 + GeH3", "eV": {"ωB97M-V": 1.69, "PBE0-D3(BJ)": 1.81, "r²SCAN-D4": 1.79, "B2GP-PLYP-D3(BJ)": 2.04}, "agreement": "They agree on its sign, and span 0.35 eV (21% of ωB97M-V's).", "of_which_eV": {"zero-point": -0.1, "spin–orbit": -0.02}}, {"dissociative ionisation": "e⁻ + Ta(GeH3)Cl4 → TaCl4⁺ + GeH3 + 2 e⁻", "eV": {"ωB97M-V": 8.95, "PBE0-D3(BJ)": 8.95, "r²SCAN-D4": 8.81, "B2GP-PLYP-D3(BJ)": 9.06}, "agreement": "They agree on its sign, and span 0.25 eV (3% of ωB97M-V's).", "of_which_eV": {"zero-point": -0.08, "spin–orbit": 0.0}, "dissociation_energy_of_Ta(GeH3)Cl4⁺_into_these_in_ωB97M-V_eV": 0.97}, {"dissociative ionisation": "e⁻ + Ta(GeH3)Cl4 → TaCl4 + GeH3⁺ + 2 e⁻", "eV": {"ωB97M-V": 9.59, "PBE0-D3(BJ)": 9.82, "r²SCAN-D4": 9.95, "B2GP-PLYP-D3(BJ)": 9.93}, "agreement": "They agree on its sign, and span 0.36 eV (4% of ωB97M-V's).", "of_which_eV": {"zero-point": -0.07, "spin–orbit": -0.02}, "dissociation_energy_of_Ta(GeH3)Cl4⁺_into_these_in_ωB97M-V_eV": 1.61}, {"dissociative attachment": "e⁻ + Ta(GeH3)Cl4 → TaCl4⁻ + GeH3", "eV": {"ωB97M-V": -0.23, "PBE0-D3(BJ)": 0.02, "r²SCAN-D4": 0.09, "B2GP-PLYP-D3(BJ)": 0.29}, "agreement": "They disagree on its sign, and span 0.52 eV (226% of ωB97M-V's).", "of_which_eV": {"zero-point": -0.13, "spin–orbit": -0.04}, "dissociation_energy_of_Ta(GeH3)Cl4⁻_into_these_in_ωB97M-V_eV": 2.32}, {"dissociative attachment": "e⁻ + Ta(GeH3)Cl4 → TaCl4 + GeH3⁻", "eV": {"ωB97M-V": 0.06, "PBE0-D3(BJ)": 0.24, "r²SCAN-D4": 0.22, "B2GP-PLYP-D3(BJ)": 0.51}, "agreement": "They agree on its sign, and span 0.45 eV (750% of ωB97M-V's).", "of_which_eV": {"zero-point": -0.16, "spin–orbit": -0.02}, "dissociation_energy_of_Ta(GeH3)Cl4⁻_into_these_in_ωB97M-V_eV": 2.61}, {"ion pair": "e⁻ + Ta(GeH3)Cl4 → TaCl4⁺ + GeH3⁻ + e⁻", "eV": {"ωB97M-V": 7.32, "PBE0-D3(BJ)": 7.37, "r²SCAN-D4": 7.24, "B2GP-PLYP-D3(BJ)": 7.54}, "agreement": "They agree on its sign, and span 0.30 eV (4% of ωB97M-V's).", "of_which_eV": {"zero-point": -0.13, "spin–orbit": 0.0}}]}, {"parts": [{"species": "Ta(GeH3)Cl3", "name": "trichloro(germyl)tantalum", "spins": {"Ta(GeH3)Cl3": "doublet", "Ta(GeH3)Cl3⁺": "singlet", "Ta(GeH3)Cl3⁻": "triplet"}, "in_ωB97M-V_eV": {"adiabatic ionisation energy": 7.17, "adiabatic electron affinity": 2.13}}, {"species": "Cl", "name": "chlorine atom", "spins": {"Cl": "doublet", "Cl⁺": "triplet", "Cl⁻": "singlet"}, "in_ωB97M-V_eV": {"adiabatic ionisation energy": 12.99, "adiabatic electron affinity": 3.59}}], "thresholds": [{"bond dissociation energy at 0 K": "Ta(GeH3)Cl4 → Ta(GeH3)Cl3 + Cl", "eV": {"ωB97M-V": 3.78, "PBE0-D3(BJ)": 3.87, "r²SCAN-D4": 3.98, "B2GP-PLYP-D3(BJ)": 3.97}, "agreement": "They agree on its sign, and span 0.20 eV (5% of ωB97M-V's).", "of_which_eV": {"zero-point": -0.06, "spin–orbit": -0.08}}, {"dissociative ionisation": "e⁻ + Ta(GeH3)Cl4 → Ta(GeH3)Cl3⁺ + Cl + 2 e⁻", "eV": {"ωB97M-V": 10.96, "PBE0-D3(BJ)": 10.96, "r²SCAN-D4": 11.0, "B2GP-PLYP-D3(BJ)": 10.96}, "agreement": "They agree on its sign, and span 0.04 eV (0% of ωB97M-V's).", "of_which_eV": {"zero-point": -0.04, "spin–orbit": -0.06}, "dissociation_energy_of_Ta(GeH3)Cl4⁺_into_these_in_ωB97M-V_eV": 2.98}, {"dissociative ionisation": "e⁻ + Ta(GeH3)Cl4 → Ta(GeH3)Cl3 + Cl⁺ + 2 e⁻", "eV": {"ωB97M-V": 16.77, "PBE0-D3(BJ)": 16.84, "r²SCAN-D4": 17.01, "B2GP-PLYP-D3(BJ)": 16.85}, "agreement": "They agree on its sign, and span 0.24 eV (1% of ωB97M-V's).", "of_which_eV": {"zero-point": -0.06, "spin–orbit": -0.05}, "dissociation_energy_of_Ta(GeH3)Cl4⁺_into_these_in_ωB97M-V_eV": 8.79}, {"dissociative attachment": "e⁻ + Ta(GeH3)Cl4 → Ta(GeH3)Cl3⁻ + Cl", "eV": {"ωB97M-V": 1.65, "PBE0-D3(BJ)": 1.83, "r²SCAN-D4": 1.99, "B2GP-PLYP-D3(BJ)": 2.02}, "agreement": "They agree on its sign, and span 0.37 eV (22% of ωB97M-V's).", "of_which_eV": {"zero-point": -0.1, "spin–orbit": -0.06}, "dissociation_energy_of_Ta(GeH3)Cl4⁻_into_these_in_ωB97M-V_eV": 4.2}, {"dissociative attachment": "e⁻ + Ta(GeH3)Cl4 → Ta(GeH3)Cl3 + Cl⁻", "eV": {"ωB97M-V": 0.2, "PBE0-D3(BJ)": 0.35, "r²SCAN-D4": 0.41, "B2GP-PLYP-D3(BJ)": 0.46}, "agreement": "They agree on its sign, and span 0.26 eV (130% of ωB97M-V's).", "of_which_eV": {"zero-point": -0.06, "spin–orbit": -0.04}, "dissociation_energy_of_Ta(GeH3)Cl4⁻_into_these_in_ωB97M-V_eV": 2.75}, {"ion pair": "e⁻ + Ta(GeH3)Cl4 → Ta(GeH3)Cl3⁺ + Cl⁻ + e⁻", "eV": {"ωB97M-V": 7.37, "PBE0-D3(BJ)": 7.44, "r²SCAN-D4": 7.42, "B2GP-PLYP-D3(BJ)": 7.45}, "agreement": "They agree on its sign, and span 0.08 eV (1% of ωB97M-V's).", "of_which_eV": {"zero-point": -0.04, "spin–orbit": -0.02}}]}], "notes": ["In ωB97M-V the lowest dissociative ionisation here is e⁻ + Ta(GeH3)Cl4 → TaCl4⁺ + GeH3 + 2 e⁻, at 8.95 eV. It's the lowest in the other methods too.", "In ωB97M-V the lowest dissociative attachment here is e⁻ + Ta(GeH3)Cl4 → TaCl4⁻ + GeH3, at -0.23 eV. It's the lowest in the other methods too."]}, "structures": [{"species": "Ta(GeH3)Cl4", "spin": "singlet", "in_ωB97X-D3(BJ)": {"parts": [{"part": "Ta", "count": 1, "Hirshfeld_charge_e": 0.51}, {"part": "GeH3", "count": 1, "distances_Å": {"Ta–Ge": 2.643}, "Hirshfeld_charge_e": -0.05}, {"part": "Cl", "count": 2, "distances_Å": {"Ta–Cl": 2.27}, "Hirshfeld_charge_e": -0.11}, {"part": "Cl", "count": 2, "distances_Å": {"Ta–Cl": 2.296}, "Hirshfeld_charge_e": -0.12}], "angles_degrees": {"Cl–Ta–Cl": [94, 95, 127, 161], "Cl–Ta–Ge": [79, 82, 117]}, "zero_point_energy_eV": 0.791, "atoms_Å": "Ta 0.000 0.000 0.000; Ge -1.230 -0.339 -2.315; H -2.453 0.591 -2.280; H -1.699 -1.771 -2.591; H -0.301 0.117 -3.448; Cl -1.258 0.771 1.725; Cl 2.221 -0.446 0.041; Cl -0.635 -2.186 0.304; Cl 0.249 2.081 -0.952"}}, {"species": "Ta(GeH3)Cl4⁺", "spin": "doublet", "⟨S²⟩_in_ωB97M-V": 0.75, "starts_relaxed": {"by the learned potential": 19, "by DFT": 4}, "in_ωB97X-D3(BJ)": {"parts": [{"part": "Ta", "count": 1, "Hirshfeld_charge_e": 0.62, "Hirshfeld_spin": 0.78}, {"part": "GeH3", "count": 1, "distances_Å": {"Ta–Ge": 3.987}, "Hirshfeld_charge_e": 0.44, "Hirshfeld_spin": 0.04}, {"part": "Cl", "count": 2, "distances_Å": {"Ta–Cl": 2.225}, "Hirshfeld_charge_e": -0.01, "Hirshfeld_spin": 0.01}, {"part": "Cl", "count": 1, "distances_Å": {"Ta–Cl": 2.274}, "Hirshfeld_charge_e": -0.08, "Hirshfeld_spin": 0.1}, {"part": "Cl", "count": 1, "distances_Å": {"Ta–Cl": 2.403}, "Hirshfeld_charge_e": 0.04, "Hirshfeld_spin": 0.05}], "angles_degrees": {"Cl–Ta–Cl": [91, 111, 119], "Cl–Ta–Ge": [32, 59, 119, 121]}, "zero_point_energy_eV": 0.819, "atoms_Å": "Ta 0.000 0.000 0.000; Ge -1.245 0.541 -3.748; H -2.616 0.681 -3.119; H -0.716 -0.858 -3.991; H -0.847 1.604 -4.756; Cl -0.943 1.188 1.627; Cl 1.910 -1.063 0.414; Cl -1.510 -1.410 -0.950; Cl 0.140 1.284 -2.026"}}, {"species": "Ta(GeH3)Cl4⁻", "spin": "doublet", "⟨S²⟩_in_ωB97M-V": 0.75, "starts_relaxed": {"by the learned potential": 19, "by DFT": 3}, "in_ωB97X-D3(BJ)": {"parts": [{"part": "Ta", "count": 1, "Hirshfeld_charge_e": 0.34, "Hirshfeld_spin": 0.79}, {"part": "GeH3", "count": 1, "distances_Å": {"Ta–Ge": 2.613}, "Hirshfeld_charge_e": -0.27, "Hirshfeld_spin": 0.03}, {"part": "Cl", "count": 2, "distances_Å": {"Ta–Cl": 2.331}, "Hirshfeld_charge_e": -0.23, "Hirshfeld_spin": 0.01}, {"part": "Cl", "count": 2, "distances_Å": {"Ta–Cl": 2.403}, "Hirshfeld_charge_e": -0.31, "Hirshfeld_spin": 0.08}], "angles_degrees": {"Cl–Ta–Cl": [90, 91, 138, 178], "Cl–Ta–Ge": [89, 90, 111]}, "zero_point_energy_eV": 0.746, "atoms_Å": "Ta 0.000 0.000 0.000; Ge -1.182 -0.338 -2.305; H -2.625 0.228 -2.226; H -1.371 -1.798 -2.786; H -0.549 0.397 -3.513; Cl -1.450 0.925 1.573; Cl 2.215 -0.706 -0.103; Cl -0.693 -2.204 0.661; Cl 0.644 2.205 -0.708"}}], "notes_on_the_results": {"doubts": ["The singlet of TaCl4⁻ lies too close to its triplet to be sure of its spin."]}, "run_times": ["ωB97X-D3(BJ) relaxations of a neutral species, with its vibrations, and its single points in four functionals and with spin–orbit coupling, and its ions at that structure, its Hartree–Fock orbitals and its dipole in small fields, in PySCF, 3 runs (5 to 9 atoms): 790 to 2,230 s each on 8 vCPUs (AMD EPYC).", "search over the ions' shapes, conformers and spins, with the learned potential OrbMol-v2, 4 runs (4 to 9 atoms): 16 to 42 s each on 4 vCPUs (AMD EPYC).", "ωB97X-D3(BJ) relaxations of a cation, with its vibrations, and its single points in four functionals and with spin–orbit coupling, in PySCF, 3 runs (5 to 9 atoms): 286 to 1,347 s each on 8 vCPUs (AMD EPYC).", "ωB97X-D3(BJ) relaxations of an anion, with its vibrations, and its single points in four functionals and with spin–orbit coupling, in PySCF, 3 runs (5 to 9 atoms): 1,325 to 2,104 s each on 8 vCPUs (AMD EPYC).", "ωB97X-D3(BJ) relaxations of a neutral species, with its vibrations, and its single points in four functionals and with spin–orbit coupling, and its ions at that structure, its Hartree–Fock orbitals and its dipole in small fields, in PySCF, 2 runs (1 to 4 atoms): 20 to 92 s each on 4 vCPUs (AMD EPYC).", "ωB97X-D3(BJ) relaxations of a cation, with its vibrations, and its single points in four functionals and with spin–orbit coupling, in PySCF, 2 runs (1 to 4 atoms): 14 to 41 s each on 4 vCPUs (AMD EPYC).", "ωB97X-D3(BJ) relaxations of an anion, with its vibrations, and its single points in four functionals and with spin–orbit coupling, in PySCF, 2 runs (1 to 4 atoms): 13 to 52 s each on 4 vCPUs (AMD EPYC).", "search over shapes, conformers and spins, with the learned potential OrbMol-v2 (8 atoms): 12 s on 4 vCPUs (AMD EPYC)."]}